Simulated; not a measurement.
{"what": "Modifying a surface, as before an etch: H replaced by Cl, on Si(100)-(2×1), with one H on each dimer atom", "coverage": "4 exchanges in the cell, which is 3.4 per nm², or 1/2 for each (1×1) cell of the unreconstructed face", "series": "The coverage changes, through 1, 2, 4, 6 and 8 in the cell.", "method": "Plane-wave PAW DFT in our DFT code, with a smooth cutoff centred on 570 eV, a Γ-centred 3×3 mesh, a dipole correction, and Gaussian smearing of 0.02 eV, extrapolated to zero. Slabs and gases were relaxed in r²SCAN+rVV10. RPBE, rev-vdW-DF2 and HSE06 are single points on the r²SCAN+rVV10 structures and lattice, and of those only rev-vdW-DF2 has dispersion. The cell keeps the untreated lattice, so a modified layer can be strained. Energies have no zero-point, thermal or spin–orbit terms, and none is a barrier. Each slab's energy had a search for lower electronic states, spin-polarised ones included (a lighter one in HSE06). Each gas is the lowest of a few shapes, in each functional's own lowest spin, which needn't be the measured ground state.", "starting_surface": "H₂₄Si₅₆, over 118.2 Å². The slab was cut from the bulk crystal, with 7 atomic layers and an H-capped back. The lowest 2 layers and their H are held. This is the flat monohydride, whereas a wafer that was last cleaned in HF is rougher and richer in H.", "search": "Basin hopping with short anneals, on the learned potentials PET-MAD-XS and PET-MAD-S (1.6), which have no spin, tried 6,006 structures, with the added atoms on the surface, in its bonds and beneath it. The lowest structures on like materials, from other starting surfaces and with other added elements were also tried here, first on a learned potential. The surface's own atoms could move, but none was added or lost beyond the exchange, which fixes only the net composition. A structure didn't count if a molecule had come off (but for a hydride that hydrogen bonds hold), if two like added atoms had bonded, if one lay among the held atoms, or if it stood over 6 Å above the starting top. DFT calculated 4 of them and relaxed 4, with PET-MAD-S choosing the optimiser's steps. The lowest in this cell needn't be the real surface's form, nor one that it can reach.", "known_errors": "This kind's check against measurements passed for structures, and missed for energies and levels. In r²SCAN+rVV10, 25 bond lengths of adatoms on metals, Si and Ge were off by a mean 1.3% (0.03 Å), and the commonest site was right in all 30 layers, though for I on Ni(100) the lowest structure was a rebuilt one, and not the measured overlayer. It overbound H, O, Cl and I on metals by a mean 12% of the bond to the free atom (0.41 eV in 14 cases, against a mark of 8%), and by 28% in the four with a halogen. On those 14, rev-vdW-DF2 erred by 12% and RPBE by 5%. They take the lowest calculated coverage, which can be below the measured one. In r²SCAN+rVV10, eight changes of a work function, ionisation energy or electron affinity were off by a mean 38% (0.51 eV, against a mark of 25%), and 11 of 12 measured signs were right. The largest error was 87% (2.6 eV), for O on diamond, where the search found a rebuilt layer that the real surface needn't have. No binding energy was checked on a semiconductor. Against nine measured enthalpies of reactions among main-group gases, the bare electronic energies were off by a mean 2% (0.16 eV) in r²SCAN+rVV10, 8% in RPBE, 5% in rev-vdW-DF2 and 2% in HSE06. Against four of tungsten's fluorides, which also lack spin–orbit coupling, r²SCAN+rVV10 overbound by a mean 7% (0.9 eV). Removal energies haven't been checked against measurements, and aren't etch rates. They can jump by several eV between coverages, with how well the hole heals. Of about 1,600 whose remaining atoms another calculation also reached, a fifth were over 10% lower with the rest in its lowest known form. RPBE's removal energies can be far below the others'. In one test each on Si, TiN and HfO₂, relaxing the slabs in RPBE at its own volume raised them by 1, 5 and 19% (up to 0.65 eV), which closed under a fifth of that difference. A second search, twice as hard and from another seed, ended over 0.05 eV a cell above or below the first in 3 of 78 plain overlayers, and in 33 of 76 rebuilt layers. Those 33 differed by a median 3% of the mean reaction energy (0.04 eV), and four by over 10%. On the same structures and one k-point, VASP differed from our DFT code by a mean 0.7% in both 173 reaction energies (0.01 eV) and 100 removal energies (0.03 eV).", "lowest_structure_in_r²SCAN+rVV10": "The added atoms lie on the surface, and break none of its back bonds.", "reaction_energies_eV (negative is downhill)": [{"reaction": "H(surface) + HCl(g) → Cl(surface) + H₂(g)", "mean_from_the_starting_surface": {"r²SCAN+rVV10": -0.84, "RPBE": -0.62, "rev-vdW-DF2": -0.84, "HSE06": -0.64}, "methods_on_its_sign": "they agree", "mean_from_2_to_4_in_the_cell": {"r²SCAN+rVV10": -0.83, "RPBE": -0.6, "rev-vdW-DF2": -0.83, "HSE06": -0.62}}, {"reaction": "H(surface) + 1/2 Cl₂(g) → Cl(surface) + 1/2 H₂(g)", "mean_from_the_starting_surface": {"r²SCAN+rVV10": -1.8, "RPBE": -1.53, "rev-vdW-DF2": -1.7, "HSE06": -1.62}, "methods_on_its_sign": "they agree"}], "taking_off_an_atom": {"about": "The energy to take one atom of the surface into the gas, alone or with ligands from within 5 Å. PET-MAD-S ranked up to 12 unlike atoms that have enough within that reach, mostly with only their own and the nearest others, and DFT relaxed what the easiest of those left behind. That had no further search, so each value is an upper bound on its reaction's energy in this cell. A lone atom was taken from a modified site. Bonds and moves are net changes, since a like atom can drop into the hole. Only these products were tried.", "from_this_surface": [{"leaves_as": "SiCl(g)", "its_unpaired_electrons_in_r²SCAN+rVV10": 1, "energy_eV": {"r²SCAN+rVV10": 6.27, "RPBE": 5.17, "rev-vdW-DF2": 5.83, "HSE06": 6.01}, "methods_on_the_sign": "they agree", "bonds_cut": {"Si–Si": 3}, "its_ligands": "It had 1 of its 1 ligand already.", "atoms_tried": 3, "largest_move_of_the_rest_Å": 1.34}, {"leaves_as": "SiCl₂(g)", "its_unpaired_electrons_in_r²SCAN+rVV10": 0, "energy_eV": {"r²SCAN+rVV10": 5.72, "RPBE": 4.28, "rev-vdW-DF2": 4.99, "HSE06": 5.36}, "methods_on_the_sign": "they agree", "bonds_cut": {"Si–Si": 3, "Si–Cl": 1}, "its_ligands": "It had 1 of its 2 ligands, and took 1 from other atoms.", "atoms_tried": 2, "largest_move_of_the_rest_Å": 0.39}], "from_the_starting_surface": [{"leaves_as": "SiH(g)", "its_unpaired_electrons_in_r²SCAN+rVV10": 1, "energy_eV": {"r²SCAN+rVV10": 6.92, "RPBE": 6.04, "rev-vdW-DF2": 6.48, "HSE06": 6.86}, "methods_on_the_sign": "they agree", "bonds_cut": {"Si–Si": 3}, "its_ligands": "It had 1 of its 1 ligand already.", "atoms_tried": 3, "largest_move_of_the_rest_Å": 1.04, "with_the_rest_in_its_lowest_known_form": {"about": "Another calculation reached a lower structure of the remaining atoms, by taking SiI off the surface with H replaced by I (1 in the cell). Getting there from this one may take several hops, which weren't calculated.", "energy_eV": {"r²SCAN+rVV10": 6.76, "RPBE": 5.9, "rev-vdW-DF2": 6.31, "HSE06": 6.73}}}]}, "the_modified_layer": {"about": "All in r²SCAN+rVV10, as means over each group. For the surface's own atoms, two numbers are the values before and after the modification. Bonds are judged by distance. A back bond joins two of the starting surface's atoms, other than H and terminal groups, and counts as broken once it's 25% longer or another atom has gone into it. ICOHP (more negative for a stronger covalent bond, and not a bond energy) and the bond order ICOBI come from our DFT code's own, still provisional projection, and compare only between bonds of the same elements. Bader's charges are left out where their basins are in doubt. Löwdin's depend on the projection, and show only trends.", "added_atoms": [{"atoms": "4 Cl, bonded to 1 Si", "height_over_those_Å": 1.95, "Bader_charge_e": -0.77, "Löwdin_charge_e": -0.22, "Cl–Si": {"length_Å": 2.07, "ICOHP_eV": -7.07, "ICOBI": 0.89}}], "lowest_and_highest_added_atom_over_the_starting_top_Å": [0.52, 0.54], "mean_distance_to_the_nearest_like_added_atom_Å": {"Cl": 3.8}, "the_surface's_atoms": [{"atoms": "4 Si, bonded to 1 Cl of the added atoms", "rise_Å": -0.03, "Bader_charge_e": [0.68, 0.67], "change_of_Löwdin_charge_e": 0.21, "back_bonds_an_atom": {"before": 3.0, "kept": 3.0}, "kept_back_bonds": {"to": "Si", "length_Å": [2.373, 2.375], "ICOHP_eV": [-5.35, -5.31], "ICOBI": [0.934, 0.88]}}], "broken_back_bonds_in_the_cell": 0}, "levels_eV": {"about": "The edges are the highest filled and lowest empty levels on the mesh, from the vacuum over the top face. The whole slab's are often states of its untreated back. They are a thin slab's, which may be surface states, and aren't the bulk's ionisation energy or electron affinity.", "edges": {"r²SCAN+rVV10": {"before": {"whole_slab": [-5.22, -3.77]}, "after": {"whole_slab": [-5.89, -4.5]}}, "HSE06": {"before": {"whole_slab": [-5.46, -3.59]}, "after": {"whole_slab": [-6.18, -4.37]}}}, "rise_of_the_vacuum_level_over_the_held_atoms'_potential": {"r²SCAN+rVV10": 0.69, "RPBE": 0.66, "rev-vdW-DF2": 0.66, "HSE06": 0.74}}, "other_structures": {"others_that_r²SCAN+rVV10_relaxed_to_within_0.01_to_0.2_eV_a_cell": 1, "some_with_other_sites_or_bonds (which needn't be the next lowest)": [{"r²SCAN+rVV10_energy_above_this_one_eV_a_cell": 0.54, "added_atoms": "4 Cl bonded to 1 Si. Broken bonds of the surface's own: 2. New ones: 2."}]}, "structure": {"about": "Relaxed in r²SCAN+rVV10, in Cartesian Å, and without its 52 deepest atoms.", "cell": [[10.872, 0.0, 0.0], [0.0, 10.872, 0.0], [0.0, 0.0, 30.0]], "added": ["Cl 0.03 2.69 12.88", "Cl 5.45 8.14 12.87", "Cl 2.71 0.01 12.86", "Cl 8.14 5.44 12.86"], "others": ["H 8.28 10.75 12.35", "H 2.84 5.31 12.35", "H 10.75 8.27 12.35", "H 5.31 2.84 12.35", "Si 8.66 10.36 10.96", "Si 3.22 4.93 10.96", "Si 10.36 8.66 10.96", "Si 4.93 3.23 10.96", "Si 0.50 2.21 10.92", "Si 2.22 0.50 10.91", "Si 5.94 7.65 10.91", "Si 7.65 5.94 10.91", "Si 9.58 1.28 9.73", "Si 1.44 4.01 9.73", "Si 4.14 6.71 9.73", "Si 6.88 9.45 9.72", "Si 1.28 9.57 9.72", "Si 4.01 1.44 9.72", "Si 9.45 6.88 9.72", "Si 6.71 4.14 9.72", "Si 2.71 8.15 8.48", "Si 0.00 5.44 8.48", "Si 8.15 2.71 8.48", "Si 5.44 0.00 8.48"]}, "run_times": ["r²SCAN+rVV10 relaxation of the starting surface in our DFT code, with other functionals' single points (80 atoms): 309 s on 16 vCPUs (AMD EPYC).", "r²SCAN+rVV10 relaxations of a gas in our DFT code, with other functionals' single points, 6 runs (2 to 3 atoms): 29 to 682 s each on 8 vCPUs (AMD EPYC).", "relaxations with the treatment undone, on the learned potential PET-MAD-S (1.6): 124 s on 16 vCPUs (AMD EPYC).", "r²SCAN+rVV10 relaxations of the surfaces that products leave behind, in our DFT code, with other functionals' single points, 3 runs (78 atoms): 731 to 3,099 s each on 16 vCPUs (AMD EPYC, Intel Xeon).", "HSE06 single points in our DFT code, from r²SCAN+rVV10's states, 2 runs (80 atoms): 49 to 67 s each on one H200.", "a look for atoms to remove, on the learned potential PET-MAD-S (1.6): 27 s on 16 vCPUs (AMD EPYC).", "basin hopping on the learned potentials PET-MAD-XS and PET-MAD-S (1.6), 2 runs (80 atoms): 698 to 766 s each on 16 vCPUs (AMD EPYC).", "r²SCAN+rVV10 relaxations of a coverage's candidates in our DFT code, with other functionals' single points (80 atoms): 899 s on 16 vCPUs (AMD EPYC).", "relaxations with a learned potential, and not DFT, 2 runs (80 atoms): 1 s each on one shared H100.", "HSE06 single points in our DFT code, from r²SCAN+rVV10's states (78 atoms): 29 s on one H100."]}